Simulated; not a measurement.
{"formula": "Pd2Pt4Cu3", "space_group": "P3m1", "property": "relaxed structure and formation energy", "method": {"name": "r²SCAN", "program": "dft", "known_error": "On alloys and other crystals with few anions or none in our tests, it missed measured formation enthalpies by 0.05 eV per atom and volumes by 1.5% on average. Its competing phases and elements may have used any of our builds. Put on one zero, their energies agreed within 0.13 meV per atom in nine of ten, but about one magnetic run in fifty ended in another state."}, "notes": ["A learned potential took the relaxation's first steps, and DFT finished it. No distortion of lower symmetry was looked for, except any that an order of spins or orbitals brings, so the crystal may be unstable against one.", "The values with spin–orbit coupling rest on a further run, with no atom moved. All the others leave it out.", "The hull is built from a list of measured and predicted phases of these elements, in the same method. Most of those were relaxed by a learned potential and then loosely by DFT, which in a few left the potential's cell as it was.", "In our tests the cohesive energies of 22 transition metals missed by 0.4 eV per atom on average, and a compound carries its elements' errors in proportion.", "The states at the Fermi level are averaged over about 0.1 eV.", "A label such as Pd1 counts that element's sites, in the structure's order.", "The formation energy is relative to fcc Pd (ferromagnetic in r²SCAN, unlike the real metal; the moments lower that metal by about 10 meV per Pd atom), fcc Pt and fcc Cu.", "Our list of phases has no other structure of this formula, so none was compared."], "values": {"formation_energy_eV_per_atom": -0.062, "energy_above_hull_meV_per_atom": 76, "cohesive_energy_eV_per_atom": 4.8, "band_gap_eV": 0.0, "states_at_fermi_level_per_eV_per_atom": 0.84, "unenhanced_sommerfeld_coefficient_mJ_per_K2_per_mol_of_atoms": 1.99, "density_g_per_cm3": 15.29, "volume_Å3_per_atom": 14.29, "magnetic_order": "none", "formation_energy_with_spin_orbit_eV_per_atom": -0.056, "band_gap_with_spin_orbit_eV": 0.0, "states_at_fermi_level_with_spin_orbit_per_eV_per_atom": 0.88, "dimensions_of_bonding": 3, "is_polar": true, "nearest_neighbours_Å": {"Pd–Cu": 2.62, "Pt–Cu": 2.64}, "neighbours": {"Pd1": "3 Cu at 2.62 Å, 6 Pd at 2.70 Å and 3 Pt at 2.87 Å [anticuboctahedron]", "Pd2": "3 Cu at 2.62 Å, 1 Pt at 2.69 Å and 6 Pd at 2.70 Å", "Pt1": "3 Cu at 2.64 Å, 1 Pd at 2.69 Å and 6 Pt at 2.70 Å", "Pt2 and Pt3": "3 Cu at 2.64 to 2.65 Å and 9 Pt at 2.70 to 2.92 Å [anticuboctahedron]", "Pt4": "3 Cu at 2.65 Å, 6 Pt at 2.70 Å and 3 Pd at 2.87 Å [anticuboctahedron]", "Cu1 and Cu3": "6 Pt at 2.64 to 2.65 Å and 6 Cu at 2.70 Å [anticuboctahedron]", "Cu2": "6 Pd at 2.62 Å and 6 Cu at 2.70 Å [anticuboctahedron]"}, "lowest_mixture_of_other_formulas": [{"formula": "PdPt2Cu", "space_group": "Imma", "share_of_atoms": 0.444, "formation_energy_eV_per_atom": -0.122, "structure_is_by_analogy": true}, {"formula": "PtCu", "space_group": "R-3m", "share_of_atoms": 0.333, "formation_energy_eV_per_atom": -0.184, "structure_is_from": "the Materials Project"}, {"formula": "Pd2PtCu", "space_group": "Cmmm", "share_of_atoms": 0.222, "formation_energy_eV_per_atom": -0.102, "structure_is_from": "Alexandria"}], "energy_above_that_mixture_meV_per_atom": 76}, "structure": {"cell": {"a": 2.705, "c": 20.297}, "sites": [["Pd", "1a", 0, 0, 0], ["Pd", "1a", 0, 0, 0.2071], ["Pt", "1a", 0, 0, 0.3394], ["Pt", "1a", 0, 0, 0.5491], ["Pt", "1b", "1/3", "2/3", 0.6708], ["Pt", "1b", "1/3", "2/3", 0.8812], ["Cu", "1a", 0, 0, 0.776], ["Cu", "1b", "1/3", "2/3", 0.1036], ["Cu", "1b", "1/3", "2/3", 0.4441]], "relaxed_in": "r²SCAN", "before_relaxation": {"source": "a calculated one from the Alexandria database", "space_group": "P3m1", "cell": {"a": 2.727, "c": 20.596}, "sites": [["Pd", "1a", 0, 0, 0], ["Pd", "1a", 0, 0, 0.2078], ["Pt", "1a", 0, 0, 0.34], ["Pt", "1a", 0, 0, 0.5501], ["Pt", "1b", "1/3", "2/3", 0.671], ["Pt", "1b", "1/3", "2/3", 0.8818], ["Cu", "1a", 0, 0, 0.7764], ["Cu", "1b", "1/3", "2/3", 0.1039], ["Cu", "1b", "1/3", "2/3", 0.445]]}}, "notes_on_the_results": {"notes": ["No lower state came from starting with parallel or opposed spins."]}, "run_times": {"relaxation_and_ground_state": ["The learned potential PET-MAD, first guess at the structure, which DFT may not use (9 atoms): 8 s on 4 vCPUs (AMD EPYC).", "r²SCAN single point, 15 runs (9 atoms): from 20 s (392 k-points, light settings) to 47 s (900 k-points) on 4 vCPUs (Intel Xeon), summing to 8.9 min.", "r²SCAN single point, 4 runs (18 atoms, spin-polarised, light settings): from 11 s (169 k-points) to 73 s (196 k-points) on 16 vCPUs, summing to 2.8 min.", "r²SCAN relaxation, 2 runs (9 atoms): 18 s (392 k-points, 5 steps) and 32 s (900 k-points, 4 steps) on 16 vCPUs (Intel Xeon).", "r²SCAN single point with band energies (9 atoms, 441 k-points, bands at 231 k-points): 11 s on 16 vCPUs (AMD EPYC).", "r²SCAN single point with density of states (9 atoms, 225 k-points, 1,800-point k-mesh for the density of states): 8 s on 16 vCPUs (AMD EPYC).", "r²SCAN+SOC single point with density of states (9 atoms, 225 k-points, 1,800-point k-mesh for the density of states): 65 s on 16 vCPUs (Intel Xeon).", "Together these used 1.9 vCPU-hours."]}}